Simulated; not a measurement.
{"formula": "Y5Ag", "space_group": "C2/m", "property": "plasma frequency and Fermi velocity", "method": {"name": "r²SCAN", "program": "The DFT code and BoltzTraP2 26.3.1", "known_error": "In our tests on 28 metals, its plasma frequencies missed the measured ones by 13% in the median and were mostly too high, most of all in the magnets Fe and FeSn, at 1.7 and 2.6 times the measured."}, "notes": ["BoltzTraP2 interpolated the bands from 2378 irreducible k-points. The sums over the Fermi surface are at 300 K, without spin–orbit coupling. The plasma frequency is Drude's, unscreened. All electrons are taken to have one mean free path λ, which isn't calculated. Correlations that make electrons heavier are left out.", "These are the figures of the magnetic order that is given, and can change much with that order.", "The remaining notes are on the crystal's structure and ground state.", "r²SCAN can give a metal moments that are too large, or that the real one lacks, and can choose the wrong order."], "caution": "The crystal's structure or ground state is in some doubt; see the notes after the results.", "structure": {"cell": {"a": 12.352, "b": 3.698, "c": 8.66, "beta": 112.72}, "sites": [["Y", "2a", 0, 0, 0], ["Y", "4i", 0.3283, 0, 0.1999], ["Y", "4i", 0.3609, 0, 0.6365], ["Ag", "2c", 0, 0, 0.5]], "relaxed_in": "r²SCAN", "starting_structure": "a calculated one from the Alexandria database"}, "values": {"plasma_frequency_eV": 1.99, "rms_fermi_velocity_1e5_m_per_s": 2.22, "resistivity_times_mean_free_path_1e-16_ohm_m2": 30.3, "lowest_plasma_frequency_eV": 1.74, "highest_plasma_frequency_eV": 2.34, "resistivity_times_mean_free_path_along_best_axis_1e-16_ohm_m2": 23.4, "resistivity_times_mean_free_path_along_worst_axis_1e-16_ohm_m2": 38.8, "spin_polarisation_of_current_percent": -1}, "ground_state": {"method": "r²SCAN", "program": "dft", "energy_above_hull_meV_per_atom": 61, "magnetic_order": "ferromagnetic"}, "notes_on_the_results": {"notes": ["The plasma frequency is 2.34 eV along b, 1.84 at 4° from a and 1.74 at 4° from the normal to the ab plane, with a root mean square of 1.99.", "The resistivity times λ is 23.4 × 10⁻¹⁶ Ω m² along b, 32.9 at 9° from a and 38.8 at 9° from the normal to the ab plane, with a harmonic mean of 30.3.", "The mean plasma frequency is 1.40 eV for the majority spin and 1.42 eV for the minority spin, which add in squares. In these sums the two spins have 0.58 and 0.36 states per eV and atom, with root-mean-square velocities of 1.98 and 2.56 × 10⁵ m/s. With one relaxation time, the current's spin polarisation is 1%, in favour of the minority spin.", "The remaining notes are on the crystal's structure and ground state.", "Another structure of this formula, one from Alexandria in space group P4/mmm, lies 12 meV per atom below the crystal."]}, "run_times": {"this_property": ["r²SCAN single point with band energies, 8 runs (6 atoms, 600 k-points, spin-polarised): from 30 s (bands at 121 k-points) to 47 s (bands at 320 k-points) on 16 vCPUs (AMD EPYC), summing to 5.0 min.", "BoltzTraP2, band interpolation and Boltzmann transport, 4 runs (6 atoms, 12 bands): from 4 s (121 irreducible k-points) to 27 s (2,378 irreducible k-points) on 4 vCPUs (Intel Xeon), summing to 44 s.", "Together these used 82 vCPU-minutes."]}}